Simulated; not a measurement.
{"formula": "Rh2InGa", "space_group": "P4/mmm", "property": "electric field gradients and quadrupole couplings", "method": {"name": "r²SCAN", "program": "dft", "known_error": "In our tests on 74 crystals, 83 quadrupole couplings of various elements lay typically 10% from the measured ones, and within 25% four times in five, though small ones can be far off."}, "notes": ["The gradients are for atoms at rest. Vzz is the tensor's principal value of largest size. A coupling is the size of eQVzz/h, for the isotope's tabulated quadrupole moment Q (Stone, IAEA, INDC(NDS)-0833, 2021).", "Spin–orbit coupling is left out, which can move the gradients at and beside In. In our tests it moved some heavy elements' by next to nothing, and Bi's in Bi₂Se₃ by over half."], "caution": "Some of these results are doubtful; see the notes after them.", "structure": {"cell": {"a": 3.007, "c": 6.634}, "sites": [["Rh", "2g", 0, 0, 0.2764], ["In", "1c", 0.5, 0.5, 0], ["Ga", "1d", 0.5, 0.5, 0.5]], "relaxed_in": "r²SCAN", "starting_structure": "a calculated one from the Alexandria database"}, "values": {"sites": {"Rh": {"Vzz_1e21_V_per_m2": 1.58, "asymmetry": 0.0}, "In": {"Vzz_1e21_V_per_m2": -3.9, "asymmetry": 0.0, "isotope": "115In", "quadrupole_coupling_size_MHz": 72.9, "highest_NQR_line_MHz": 12.1}, "Ga": {"Vzz_1e21_V_per_m2": -1.36, "asymmetry": 0.0, "Vzz_axis": "along c", "isotope": "69Ga", "quadrupole_coupling_size_MHz": 5.63, "highest_NQR_line_MHz": 2.82}}}, "ground_state": {"method": "r²SCAN", "program": "dft", "energy_above_hull_meV_per_atom": 9, "magnetic_order": "none"}, "notes_on_the_results": {"notes": ["By Löwdin's projections, Ga's p orbital along the axis of Vzz holds 0.75 electrons, and the two across it 0.71 each on average. These counts move charge from anions to cations, so they compare only between sites with like neighbours, and to about 0.03 electron. In our tests an imbalance of under 0.2 electron followed the gradient poorly.", "At Rh and In, a coarser mesh of k-points may change the gradient by up to a quarter, or by 0.04 × 10²¹ V/m² where it is small."]}, "run_times": {"this_property": ["r²SCAN single point with electric field gradients (4 atoms, 16,224 k-points): 18 s on 16 vCPUs (AMD EPYC).", "r²SCAN single point with electric field gradients (4 atoms, 6,400 k-points): 15 s on 4 vCPUs (AMD EPYC).", "r²SCAN single point (4 atoms, 3,388 k-points): 17 s on 4 vCPUs (AMD EPYC).", "Together these used 6.9 vCPU-minutes."]}}